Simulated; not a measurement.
{"formula": "Sc3PtC", "space_group": "Imma", "property": "relaxed structure and formation energy", "method": {"name": "r²SCAN", "program": "dft", "known_error": "On alloys and other crystals with few anions or none in our tests, it missed measured formation enthalpies by 0.05 eV per atom and volumes by 1.5% on average. Its competing phases and elements may have used one too. Put on one zero, their energies agreed within 0.13 meV per atom in nine of ten, but about one magnetic run in fifty ended in another state."}, "notes": ["A learned potential took the relaxation's first steps, and DFT finished it. No distortion of lower symmetry was looked for, except any that an order of spins or orbitals brings, so the crystal may be unstable against one.", "The values with spin–orbit coupling rest on a further run, with no atom moved. All the others leave it out.", "The hull is built from a list of measured and predicted phases of these elements, in the same method. Most of those were relaxed by a learned potential and then loosely by DFT, which in a few left the potential's cell as it was.", "In our tests the cohesive energies of 22 transition metals missed by 0.4 eV per atom on average, and a compound carries its elements' errors in proportion.", "The states at the Fermi level are averaged over about 0.1 eV.", "A label such as Sc1 counts that element's sites, in the structure's order.", "The formation energy is relative to hcp Sc (ferromagnetic in r²SCAN, unlike the real metal; the moments lower that metal by about 40 meV per Sc atom), fcc Pt and graphite.", "Our list of phases has no other structure of this formula, so none was compared."], "values": {"formation_energy_eV_per_atom": -0.887, "energy_above_hull_meV_per_atom": 7, "cohesive_energy_eV_per_atom": 5.96, "band_gap_eV": 0.0, "states_at_fermi_level_per_eV_per_atom": 0.92, "unenhanced_sommerfeld_coefficient_mJ_per_K2_per_mol_of_atoms": 2.17, "density_g_per_cm3": 6.52, "volume_Å3_per_atom": 17.41, "magnetic_order": "none", "formation_energy_with_spin_orbit_eV_per_atom": -0.888, "band_gap_with_spin_orbit_eV": 0.0, "states_at_fermi_level_with_spin_orbit_per_eV_per_atom": 0.81, "dimensions_of_bonding": 3, "is_polar": false, "nearest_neighbours_Å": {"Sc–C": 2.26, "Sc–Pt": 2.65}, "neighbours": {"Sc1": "2 C at 2.27 Å (152° apart), 3 Pt (1 at 2.65 and 2 at 3.22 Å) and 8 Sc (4 at 3.19 and 4 at 3.22 Å)", "Sc2": "2 C at 2.26 Å (159° apart), 2 Pt at 2.81 Å and 9 Sc at 3.16 to 3.57 Å [2 more Pt at 3.46 Å]", "Pt": "7 Sc (1 at 2.65, 4 at 2.81 and 2 at 3.22 Å)", "C": "6 Sc (4 at 2.26 and 2 at 2.27 Å) [CSc₆ octahedron]"}, "lowest_mixture_of_other_formulas": [{"formula": "Sc4C3", "space_group": "I-43d", "share_of_atoms": 0.467, "formation_energy_eV_per_atom": -0.641, "structure_is_from": "the Materials Project"}, {"formula": "Sc3Pt2", "space_group": "P-3m1", "share_of_atoms": 0.333, "formation_energy_eV_per_atom": -1.157, "structure_is_from": "OQMD"}, {"formula": "Sc2Pt", "space_group": "Pnma", "share_of_atoms": 0.2, "formation_energy_eV_per_atom": -1.047, "structure_is_from": "the Materials Project"}], "energy_above_that_mixture_meV_per_atom": 7}, "structure": {"cell": {"a": 6.318, "b": 8.79, "c": 6.269}, "sites": [["Sc", "4e", 0, 0.25, 0.0879], ["Sc", "8g", 0.25, 0.5471, 0.25], ["Pt", "4e", 0, 0.25, 0.5112], ["C", "4a", 0, 0, 0]], "relaxed_in": "r²SCAN", "before_relaxation": {"source": "a guess, made by putting other elements into another crystal's structure, and relaxing or resizing it with learned potentials", "space_group": "Imma", "cell": {"a": 6.289, "b": 8.811, "c": 6.237}, "sites": [["Sc", "4e", 0, 0.25, 0.0882], ["Sc", "8g", 0.25, 0.5484, 0.25], ["Pt", "4e", 0, 0.25, 0.5129], ["C", "4a", 0, 0, 0]]}}, "notes_on_the_results": {"notes": ["The relaxed crystal is itself among the listed phases, one built by analogy with a form of Sc₃AgC.", "No lower state came from starting with parallel or opposed spins. The first, coarse run had moments, which died in the relaxation."]}, "run_times": {"relaxation_and_ground_state": ["The learned potential PET-MAD, first guess at the structure, which DFT may not use (10 atoms): 10 s on 4 vCPUs (Intel Xeon).", "r²SCAN single point, 10 runs (10 atoms): from 14 s (192 k-points, light settings) to 40 s (192 k-points, spin-polarised, light settings) on 4 vCPUs (AMD EPYC), summing to 4.5 min.", "r²SCAN single point, 8 runs (spin-polarised, light settings): from 11 s (20 atoms, 96 k-points) to 40 s (10 atoms, 192 k-points) on 16 vCPUs (AMD EPYC), summing to 2.9 min.", "r²SCAN relaxation, 2 runs (10 atoms, 6×6×6 k-mesh, spin-polarised, 6 steps): 26 to 27 s each on 16 vCPUs (AMD EPYC).", "r²SCAN single point with band energies (10 atoms, 300 k-points, bands at 225 k-points): 13 s on 16 vCPUs (AMD EPYC).", "r²SCAN single point with density of states (10 atoms, 5×5×5 k-mesh, 10×10×10 k-mesh for the density of states): 11 s on 16 vCPUs (AMD EPYC).", "r²SCAN+SOC single point with density of states (10 atoms, 5×5×5 k-mesh, 10×10×10 k-mesh for the density of states): 38 s on 16 vCPUs (AMD EPYC).", "Together these used 96 vCPU-minutes."]}}